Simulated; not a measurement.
{"formula": "Rb4PbO3", "space_group": "Pbca", "property": "refractive index and optical absorption", "method": {"name": "r²SCAN by independent particles, moved to HSE06's gap, without excitons, local fields, phonons or spin–orbit coupling", "program": "dft", "known_error": "In our tests on 54 crystals with direct gaps over 1.2 eV, it missed the refractive index measured below the gap by 3% on average, while Abbe numbers were about a quarter too high, and absorption near the edge was often only half the measured."}, "notes": ["If p, d or f levels of Pb form a band edge, spin–orbit coupling mixes them, which can brighten a weak or forbidden transition, though not one that parity forbids.", "The onsets share the error of HSE06's gap. In our tests on 150 semiconductors to which it gave 1 to 4 eV, HSE06 missed the measured gap by 0.3 eV on average, and was up to about 1 eV too narrow in ionic ones.", "Coordinates of k are in the reciprocal axes of the conventional cell.", "The remaining notes are on the crystal's structure and ground state.", "The gap in r²SCAN is typically 20 to 30% too narrow, by our tests."], "structure": {"cell": {"a": 6.802, "b": 11.917, "c": 19.752}, "sites": [["Rb", "8c", 0.0449, 0.1184, 0.2017], ["Rb", "8c", 0.1269, 0.6718, 0.653], ["Rb", "8c", 0.2292, 0.1895, 0.4438], ["Rb", "8c", 0.2483, 0.0569, 0.0353], ["Pb", "8c", 0.1113, 0.5645, 0.8476], ["O", "8c", 0.0373, 0.5987, 0.1574], ["O", "8c", 0.043, 0.1451, 0.5683], ["O", "8c", 0.1225, 0.0152, 0.9005]], "relaxed_in": "r²SCAN", "starting_structure": "a measured one from the Crystallography Open Database"}, "values": {"refractive_index_at_long_wavelengths": 1.89, "electronic_permittivity": 3.58, "refractive_index_at_589_nm": 1.99, "refractive_index_at_589_nm_by_polarisation": {"along a": 2.0, "along b": 2.0, "along c": 1.97}, "birefringence_at_long_wavelengths": 0.03, "birefringence_at_589_nm": 0.034, "abbe_number": 11, "onset_of_direct_absorption_at_1_per_μm_eV": 3.31, "onset_above_band_gap_eV": 0.14, "onset_of_direct_absorption_at_10_per_μm_eV": 3.47, "direct_absorption_at_589_nm_per_μm": 0, "efficiency_of_an_ideal_solar_cell_0.5_μm_thick_by_direct_absorption_percent": 2.2}, "ground_state": {"method": "r²SCAN", "program": "dft", "energy_above_hull_meV_per_atom": 0, "magnetic_order": "none"}, "notes_on_the_results": {"notes": ["Every transition is moved up by 0.51 eV, which makes the least direct gap 3.22 eV, as in HSE06. The band gap in HSE06 is 3.18 eV, and without phonons nothing is absorbed between the two.", "The transition across r²SCAN's least direct gap, at a point near k = (0.26, 0, 0), is weak: its Kane energy 2|p|²/m is 0.03 eV, as a mean over polarisations (0.00 along a, 0.08 along b and 0.00 along c). The first transition at that point whose mean Kane energy is 1 eV or more lies 0.77 eV higher.", "The polarisations' onsets lie close together: their spread, from where one reaches 1 per μm to where all do, is 0.06 eV.", "Up to 10 eV, the mean ε₂, smoothed by 0.1 eV, has peaks of 3.1 at 3.8 eV, 3.7 at 4.3 eV, 3.3 at 5.8 eV and 2.4 at 7.4 eV.", "Sunlight (AM1.5G) offers 1.1 mA/cm² above the band gap of 3.18 eV, of which a film 500 nm thick on a mirror, with no reflection at its front, absorbs 0.8. With only the radiative loss of a perfect absorber with that gap, a film's efficiency would be 2.2%."]}, "run_times": {"this_property": ["HSE06 single point with band energies (64 atoms, 4 k-points, bands at 8 k-points): 2.5 min on 32 vCPUs (Intel Xeon).", "r²SCAN single point with independent-particle optics (64 atoms, 12 k-points, 6-point k-mesh for the optics, 561 bands, k·p interpolation between the k-points): 3.3 min on 16 vCPUs (Intel Xeon).", "r²SCAN single point with independent-particle optics (64 atoms, 12 k-points, 1 k-point for the optics, 126 empty bands): 2.8 min on 16 vCPUs (Intel Xeon).", "Together these used 3.0 vCPU-hours."]}}